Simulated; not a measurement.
{"formula": "MoB", "space_group": "I4_1/amd", "property": "core-level binding energy in X-ray photoemission", "of": {"line": "B 1s"}, "method": {"name": "HSE06 without the valence electrons' spin–orbit coupling, with a core electron lifted to the Fermi level on one atom in a supercell of 72 atoms, and the valence electrons relaxed (ΔSCF)", "program": "dft", "known_error": "In our tests without moments, this calculation in HSE06 missed 25 measured lines of B to Ti by 0.45 eV on average, mostly on the low side."}, "notes": ["The energies are the calculation's own, with no measured line to set their scale. In the supercell, the DFT code's search for a lower state of the electrons was off. Satellites, vibrations and surfaces are left out."], "values": {"binding_energy_from_the_fermi_level_eV": 188.68, "counted_from": "the Fermi level"}, "structure": {"origin_choice": 2, "cell": {"a": 3.115, "c": 16.963}, "sites": [["Mo", "8e", 0, 0.25, 0.0718], ["B", "8e", 0, 0.25, 0.2196]], "relaxed_in": "r²SCAN", "starting_structure": "a measured one from the Crystallography Open Database"}, "ground_state": {"method": "r²SCAN", "program": "dft", "energy_above_hull_meV_per_atom": 0, "magnetic_order": "none"}, "notes_on_the_results": {"notes": ["The same calculation in plain r²SCAN gives 188.92 eV. Part of that difference is the core's own, and alike in all of the element's crystals."]}, "run_times": {"this_property": ["HSE06 single point (8 atoms, 288 k-points): 30 min on 16 vCPUs (AMD EPYC).", "HSE06 ΔSCF core-level binding energy from a ground state and a spin-polarised core-hole run (72 atoms, 32 k-points): 36 min on 32 vCPUs (Intel Xeon).", "r²SCAN single point (8 atoms, 288 k-points): 4 s on 4 vCPUs (AMD EPYC).", "r²SCAN ΔSCF core-level binding energy from a ground state and a spin-polarised core-hole run (72 atoms, 32 k-points): 2.8 min on 16 vCPUs (AMD EPYC).", "Together these used 28 vCPU-hours."]}}